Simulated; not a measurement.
{"material": "amorphous Sn₂₉Al₂₅In₂₄Ga₂₂ oxide", "nominal_atomic_percent": {"Al": 9.45, "Ga": 8.32, "In": 9.07, "O": 62.19, "Sn": 10.96}, "how_its_cells_were_made": "The learned potential PET-MAD-S 1.6 cooled 6 melts of about 100 atoms (starting temperature 3700 to 4300 K) at 82 to 95 K/ps, with its pressure corrected to DFT's, to 45% of their starting temperature, and then to 300 K in a few ps. VASP, in r²SCAN+rVV10 without spin, then relaxed each glass's atoms and volume at 0 K. Springs kept the hot anions from pairing. So fast a quench leaves more disorder than a real glass has, and the composition may really crystallise or unmix.", "cell": "Number 4 of 6. One cell's values scatter about the glass's.", "atoms_in_the_cell": {"Al": 9, "Ga": 8, "In": 9, "O": 61, "Sn": 11}, "structure": {"method": "A learned potential's quench, last relaxed in r²SCAN+rVV10 by our DFT code.", "cubic_cell_side_angstrom": 10.521, "positions_angstrom": {"Al": [[8.49, 9.23, 3.14], [8.65, 1.51, 7.14], [2.58, 2.52, 1.97], [1.2, 4.85, 1.09], [10.52, 5.41, 6.3], [2.53, 4.72, 7.34], [6.52, 2.96, 9.52], [0.68, 2.26, 6.26], [2.1, 7.22, 5.99]], "Ga": [[8.12, 0.77, 10.34], [9.0, 8.96, 8.0], [9.73, 2.68, 1.24], [4.01, 4.83, 10.37], [3.71, 0.85, 0.09], [6.24, 3.84, 6.17], [0.58, 10.43, 1.62], [3.81, 2.33, 8.25]], "In": [[9.7, 3.84, 8.78], [0.0, 4.41, 3.61], [6.03, 10.45, 6.72], [2.0, 10.1, 7.93], [0.2, 9.89, 5.2], [3.84, 8.85, 4.41], [0.42, 7.37, 2.99], [5.61, 0.68, 2.54], [3.44, 5.06, 4.12]], "O": [[0.05, 3.72, 5.52], [9.73, 7.57, 9.45], [0.03, 3.81, 0.04], [9.68, 6.08, 4.69], [3.84, 6.88, 5.25], [1.77, 6.26, 0.06], [4.3, 1.9, 1.53], [2.96, 6.51, 7.69], [2.08, 8.58, 9.39], [4.37, 6.56, 0.45], [7.92, 1.95, 8.8], [7.41, 0.08, 3.54], [6.38, 2.52, 3.4], [6.42, 4.01, 8.02], [10.18, 5.74, 1.7], [7.71, 2.68, 0.61], [0.03, 9.77, 7.38], [7.02, 7.86, 3.46], [8.87, 3.19, 2.92], [10.08, 10.39, 3.14], [8.02, 10.4, 6.95], [9.66, 1.28, 5.46], [4.24, 9.58, 0.33], [2.65, 1.12, 9.08], [2.36, 2.95, 6.81], [2.07, 0.91, 1.3], [1.74, 0.84, 5.72], [7.48, 5.63, 1.95], [7.42, 2.4, 5.97], [4.32, 0.35, 4.19], [5.17, 1.75, 9.44], [9.1, 8.66, 4.7], [0.49, 7.17, 6.86], [5.78, 6.88, 8.57], [6.66, 0.07, 0.81], [8.07, 7.6, 7.12], [2.77, 3.96, 0.89], [4.54, 3.78, 5.55], [1.56, 8.28, 4.54], [10.23, 2.12, 7.73], [0.89, 4.97, 8.07], [3.62, 4.15, 8.66], [6.84, 7.68, 0.57], [2.87, 2.97, 3.68], [7.99, 9.62, 9.43], [8.99, 4.97, 7.17], [4.19, 8.08, 2.51], [9.78, 0.9, 0.63], [5.67, 8.67, 5.72], [5.09, 9.4, 8.3], [1.87, 5.4, 5.7], [5.69, 4.12, 0.14], [6.7, 5.67, 5.9], [2.99, 8.85, 6.57], [0.82, 3.1, 2.21], [5.12, 5.1, 2.84], [1.77, 5.62, 2.88], [8.23, 5.3, 9.75], [1.42, 8.74, 1.68], [4.59, 1.38, 6.8], [9.24, 8.22, 1.88]], "Sn": [[5.78, 6.87, 2.12], [7.9, 7.12, 5.13], [7.38, 5.86, 8.0], [4.62, 7.65, 7.17], [6.08, 9.13, 10.0], [3.49, 1.95, 5.23], [8.2, 1.8, 4.17], [6.59, 3.85, 1.93], [1.03, 6.93, 8.82], [2.96, 7.99, 0.67], [8.73, 6.7, 0.61]]}}, "density": {"method": "The volume that VASP's r²SCAN+rVV10 gave after the learned potential's quench.", "known_error": "It was 4% from the measured density (root mean square) in 45 oxide glasses and dense films.", "g_per_cm3": 5.87}, "thermal_conductivity": {"method": "Calculated by the harmonic theory of Allen and Feldman, in r²SCAN+rVV10 without spin, by our plane-wave PAW DFT code. That relaxed the cell's atoms again at its volume, to 0.003 eV/Å, and found its force constants by perturbation theory, at 500 eV and Γ. They were interpolated to 4×4×4 wavevectors, with the long-ranged forces of the Born charges. A mode's diffusivity sums its couplings to the others by the heat flux, and we gave that sum's delta function a Gaussian's standard deviation of 1.2 meV, which is four spacings of the lower half of the modes. The modes have Bose–Einstein statistics, and the structure is frozen at every temperature. Anharmonicity, the long free paths of sound waves, any electrons' heat and a film's interfaces are left out.", "known_error": "It usually reads low, and it failed its check on films. For about 55 bulk oxide glasses at room temperature, it gave a median 0.8 of the measured value, and 0.65 to 1.1 for eight in ten. About a quarter of those were measured as diffusivities, which we multiplied by our own heat capacities. For 19 oxide and nitride films the median was 0.8 too, but that range was 0.5 to 1.6, and it predicted the changes between one laboratory's films no better than assuming none. In–Zn and In–Ga–Zn oxides read 0.45 to 0.75, and no oxide of Hf or Zr could be checked. Other temperatures are nearly unchecked, and the cold values can be much lower still, as Si₃N₄'s was at 100 K.", "at_300_k_w_per_m_k": 0.812, "along_x_y_and_z_at_300_k_w_per_m_k": [0.843, 0.8, 0.794], "by_temperature_w_per_m_k": {"100 K": 0.411, "150 K": 0.563, "200 K": 0.674, "250 K": 0.755, "300 K": 0.812, "400 K": 0.885, "500 K": 0.926, "600 K": 0.95}}, "dielectric_response": {"method": "Perturbation theory in r²SCAN+rVV10 by our DFT code, on a shifted 2×2×2 mesh, with the ions' part from the harmonic modes at Γ. One soft mode can dominate that part in a cell.", "known_error": "These weren't themselves checked against measurements. In 356 oxide cells both constants were a median 2% above those of a method in VASP, whose static constant erred by about 25% against measured oxides. That one was 1.6 to 1.8 times too high for five of nine films with much La or Zr, and only 0.4 to 0.6 of the four highest measured constants, those of Nb₂O₅, SrTa₂O₆, LaLuO₃ and a bismuth borate.", "electronic_dielectric_constant": 3.89, "static_dielectric_constant": 13.3, "mean_born_charges_e": {"Al": 2.94, "Ga": 3.06, "In": 3.29, "O": -2.04, "Sn": 4.0}}, "run_times": ["r²SCAN+rVV10 relaxation, perturbation theory with a field and Allen–Feldman sums in our DFT code (98 atoms): 478 s on 16 vCPUs (AMD EPYC)."]}